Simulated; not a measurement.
{"formula": "Cs2AuCl5", "space_group": "I4mm", "property": "effective masses", "method": {"name": "r²SCAN+rVV10 without spin–orbit coupling or phonons, as the bare bands' conductivity masses, averaged over each edge's carriers at 300 K", "program": "The DFT code and BoltzTraP2 26.3.1"}, "notes": ["A carrier's mass is the harmonic mean over directions.", "The distance to the next band is the least at one k-point, among the states within 0.1 eV of the edge.", "Spin–orbit coupling on its heavy atoms can change the masses markedly.", "Values are capped at 50 mₑ. A heavier mass is only rough, and the interpolation's noise can make it far too light.", "Coordinates of k are in the reciprocal axes of the conventional cell."], "caution": "Some of these results are doubtful; see the notes after them.", "structure": {"cell": {"a": 7.099, "c": 10.301}, "sites": [["Cs", "4b", 0, 0.5, 0], ["Au", "2a", 0, 0, 0.241], ["Cl", "2a", 0, 0, 0.9583], ["Cl", "8c", 0.2309, 0.2309, 0.2541]], "relaxed_in": "r²SCAN+rVV10", "starting_structure": "a calculated one from the Alexandria database"}, "values": {"electron_mass_mₑ": 3.2, "electron_masses_by_direction_mₑ": {"in the ab plane": 2.2, "along c": "over 50"}, "electron_density_of_states_mass_mₑ": 5.6, "effective_density_of_conduction_states_at_300_K_per_cm3": 3.3e+20, "conduction_bottom_at": "zone-boundary point k = (0.5, 0.5, 0.5)", "distance_to_the_next_conduction_band_eV": 3.66, "hole_mass_mₑ": 2.3, "hole_masses_by_direction_mₑ": {"in the ab plane": 3.8, "along c": 1.3}, "hole_density_of_states_mass_mₑ": 2.9, "effective_density_of_valence_states_at_300_K_per_cm3": 1.2e+20, "valence_top_at": "Γ", "distance_to_the_next_valence_band_eV": 0.32}, "ground_state": {"method": "r²SCAN+rVV10", "program": "dft", "energy_above_hull_meV_per_atom": 24, "magnetic_order": "none"}, "notes_on_the_results": {"notes": ["Electrons, whose edge lies at the zone-boundary point k = (0.5, 0.5, 0.5): 2.16 mₑ in the ab plane and 79 along c, with a harmonic mean of 3.19. Their density-of-states mass, with all bands and valleys, is 5.56 mₑ. At the edge's own wavevector, the next band lies 4.38 eV higher. Among the states within 0.1 eV of the edge, that vertical distance falls to about 3.66 eV.", "The gap of these bands, 1.01 eV, is well under HSE06's with spin–orbit coupling, 1.75, so their edges may be other states than the real ones, or have other shapes.", "The remaining notes are on the crystal's structure and ground state.", "In our tests on compounds of Rh, Ir, Pd, Pt or Au with oxygen or a halogen, so narrow a gap in r²SCAN+rVV10 was typically 45 to 65% narrower than HSE06's, which may itself be too wide."], "on_the_method": {"known_error": "We have no test on bands as narrow as its electrons', whose masses depend strongly on the functional, and whose real carriers often hop as small polarons."}}, "run_times": {"this_property": ["r²SCAN+rVV10 single point with band energies, 2 runs (8 atoms, 75 k-points): 17 s (bands at 27 k-points) and 30 s (bands at 65 k-points) on 4 vCPUs (Intel Xeon).", "r²SCAN+rVV10 single point with band energies, 3 runs (8 atoms, 75 k-points): from 14 s (bands at 162 k-points) to 33 s (bands at 320 k-points) on 16 vCPUs (Intel Xeon), summing to 66 s.", "BoltzTraP2, band interpolation and Boltzmann transport (8 atoms, 4 bands, 214 irreducible k-points): 4 s on 4 vCPUs (AMD EPYC).", "Together these used 21 vCPU-minutes."]}}